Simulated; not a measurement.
{"material": "amorphous SiO₂/largely crystalline HfO₂ with an oxide layer of 50% Li and 50% Sr", "family": "dipole layers between amorphous silica and largely crystalline hafnia", "design": {"dopant": "Sr", "codopant": "Li", "share": 50}, "added_cations_1e14_per_cm2": {"Li": 3.63, "Sr": 3.63}, "method": "Learned potentials made this structure. NEP89 quenched the two films, and PET-MAD relaxed them, and then, with every mass set to 25 u, melted the middle of the stack at 5000 K, held it at 3200 K for 4.5 ps, cooled it to 1400 K in 9 ps and then to 100 K, and relaxed it. r²SCAN at 500 eV (PAW, Γ point, dipole correction) then relaxed it for up to 12 steps, towards 0.12 eV/Å. Atoms tagged 0 stayed where the potentials put them, and those tagged 2 moved as one body. The undoped stacks' and crystalline oxides' values were calculated beforehand in the DFT code, with the same PAW files. A threshold shift is the vacuum step of a blank, which is the same stack with a layer of HfO₂, less this stack's.", "check_against_measurements": "This method missed its check: for six elements, differences between mean shifts were 0.32 V off, where 0.25 was allowed and predicting no change gives 0.44. That supports a large change's direction, and not its size. The other quantities are unchecked. No measured shift was compared for Li. Measured with Sr alone, in other stacks: the most negative of five caps of unknown dose (Kirsch et al., Applied Physics Letters, 2008), whose shifts were 0.25 to 0.6 V in size (Sivasubramani et al., VLSI Symposium 2007).", "limits": "There is no silicon channel, gate metal or fixed charge, and the layer was put at the interface by hand. The potentials have no explicit long-range electrostatics. PET-MAD's energies favour large dipoles more than r²SCAN's do, so it probably exaggerates differences between layers. The slab's free faces can set its gap. The melt's height is fixed by an assumed volume for each oxide, which the added thickness mostly repeats.", "note": "This is one small glass. Its step scatters from glass to glass by 0.6 to 1.2 V, depending on the layer, so only the mean of many is a prediction. A state's shares are as the DFT code divides it among the atoms, and another division would give other shares.", "zero_of_the_shifts": "The blank only adds HfO₂ to HfO₂, which should shift nothing, yet its vacuum step lies 0.26 ± 0.05 V from that of the stack with no layer, for an unknown cause. So the zero of these shifts is unsure by about that much, and those from the blank were mostly more negative than the measured ones.", "threshold_shift_of_all_cells_V": {"mean": -0.884, "standard_error": 0.082, "cells": 128, "mean_from_the_stack_with_no_layer": -0.619}, "r2SCAN": {"vacuum_step_hafnia_less_silica_eV": -1.028, "slab_gap_eV": 3.691, "highest_filled_state_shares": {"O": 0.94, "Si": 0.0, "Hf": 0.05, "Li": 0.0, "Sr": 0.0}, "lowest_empty_state_shares": {"O": 0.44, "Si": 0.0, "Hf": 0.55, "Li": 0.01, "Sr": 0.01}, "threshold_shift_V": -0.647, "largest_force_left_eV_per_angstrom": 0.104, "dopants": {"Li": {"effective_coordination_number": 2.99, "oxygen_bond_angstrom": 1.948, "share_of_its_oxygens_on_Si": 0.58, "share_of_its_oxygens_on_Hf": 0.5}, "Sr": {"effective_coordination_number": 5.73, "oxygen_bond_angstrom": 2.556, "share_of_its_oxygens_on_Si": 0.43, "share_of_its_oxygens_on_Hf": 0.67}}, "Si_O_Si_bridges": 44, "oxygens_on_one_Si": 9, "O_O_bonds": 0}, "structure_from_the_learned_potentials": {"cell_angstrom": [10.5, 10.5, 29.0], "elements": "O O O Si O O O Si Si Si O O O O Si O O O O O O O O O O Si Si O O O Si Si O Si O O Si O O O Si Si Si O Si O O Si O O O O O O O O Si O Si O O Si Si O Si O Si Si O Si O O O Hf O O Hf O O Hf O O O Hf O O Hf Hf Hf O O Hf Hf O O O Hf Hf O O O O O O O Hf O Hf Hf Hf O O O O O O O Hf O O Hf O O Hf O Hf O O O Hf Hf O Hf O O O O O O O O Hf Hf O Li Li Sr O O Sr Li Sr O O Li O O Sr", "tags": "10011101101011011000001010011010111000100000101001110010001011000011011122122111111212222111221121222212211112121222111122112111111121211222212111111111111111", "positions_angstrom": [[6.342, 10.149, 12.535], [8.244, 7.063, 5.481], [1.873, 1.411, 7.3], [2.207, 3.67, 13.473], [6.939, 6.131, 14.811], [2.471, 6.224, 10.443], [1.326, 9.439, 7.57], [7.074, 5.982, 11.379], [0.154, 3.012, 9.726], [7.905, 9.722, 8.777], [3.846, 3.829, 13.409], [9.821, 8.393, 6.76], [6.953, 7.607, 11.652], [1.63, 2.152, 13.194], [4.308, 3.884, 6.69], [9.756, 3.21, 13.554], [5.753, 2.374, 12.034], [9.495, 9.501, 9.106], [7.973, 9.884, 5.566], [5.726, 4.216, 5.966], [7.394, 2.097, 5.834], [3.8, 10.243, 7.795], [8.298, 5.409, 12.234], [7.485, 3.846, 7.883], [7.393, 5.745, 9.785], [7.238, 3.66, 6.27], [0.405, 1.994, 7.05], [1.748, 3.38, 9.556], [5.775, 5.186, 11.939], [1.698, 5.361, 8.036], [2.618, 8.145, 13.837], [2.68, 9.256, 8.417], [10.103, 0.559, 13.336], [3.374, 9.707, 11.352], [10.404, 2.234, 11.132], [7.784, 0.582, 7.896], [1.443, 4.853, 6.506], [3.001, 4.612, 5.995], [1.538, 4.533, 12.253], [8.394, 4.509, 5.492], [8.338, 4.94, 8.741], [3.43, 1.327, 7.69], [1.965, 6.646, 8.976], [0.536, 7.417, 9.033], [6.24, 9.032, 11.331], [4.382, 4.26, 8.294], [9.579, 4.289, 9.712], [0.031, 8.687, 8.162], [7.431, 8.528, 7.738], [2.496, 9.749, 9.981], [3.98, 8.302, 14.644], [4.68, 8.776, 11.016], [0.649, 3.451, 6.413], [0.347, 5.81, 5.703], [7.036, 9.724, 10.106], [4.195, 2.248, 6.603], [9.213, 5.822, 6.018], [9.158, 5.789, 7.645], [4.95, 3.795, 12.169], [9.852, 1.128, 6.17], [3.958, 0.566, 12.027], [0.017, 2.0, 12.757], [8.248, 0.815, 6.342], [3.086, 7.684, 8.357], [8.273, 8.459, 6.323], [10.147, 2.132, 8.445], [1.768, 6.126, 11.925], [3.426, 3.446, 9.464], [3.798, 1.894, 9.162], [5.352, 0.982, 12.783], [0.329, 6.762, 11.871], [3.955, 3.849, 10.889], [9.228, 1.04, 21.243], [5.304, 9.876, 21.944], [2.7, 1.806, 18.239], [4.03, 2.734, 23.141], [5.503, 6.197, 21.631], [0.382, 9.824, 19.197], [9.6, 7.972, 20.725], [8.083, 4.643, 14.127], [5.637, 0.849, 17.562], [9.419, 1.739, 18.076], [9.99, 7.547, 16.994], [2.924, 7.759, 22.888], [7.794, 5.265, 18.316], [1.136, 4.41, 21.448], [5.397, 2.664, 21.601], [7.858, 0.997, 22.779], [0.466, 6.406, 21.431], [8.144, 9.43, 18.796], [0.594, 2.545, 19.688], [4.22, 0.774, 18.944], [2.684, 4.413, 22.75], [3.484, 9.714, 23.336], [9.018, 3.824, 20.949], [7.347, 6.927, 20.626], [0.065, 2.608, 21.708], [6.442, 2.469, 15.754], [6.103, 8.145, 22.433], [6.952, 5.984, 23.128], [3.89, 4.317, 21.105], [6.418, 4.382, 21.224], [2.738, 6.625, 13.143], [8.818, 9.518, 22.741], [1.229, 8.354, 21.978], [8.264, 7.171, 15.916], [1.71, 4.125, 14.936], [0.814, 1.131, 18.22], [9.229, 3.923, 18.888], [8.079, 7.618, 22.302], [0.236, 4.1, 17.481], [9.226, 2.667, 23.26], [6.625, 7.725, 17.066], [1.553, 2.743, 23.313], [1.654, 6.168, 23.192], [1.208, 0.751, 21.773], [10.189, 5.787, 19.534], [6.778, 7.979, 19.024], [7.662, 0.791, 16.185], [5.248, 6.323, 19.412], [10.315, 9.847, 21.179], [3.957, 7.787, 21.229], [9.542, 5.687, 15.107], [10.46, 3.314, 15.738], [6.241, 0.054, 23.519], [3.541, 7.691, 19.005], [3.212, 9.564, 18.414], [7.416, 2.798, 18.837], [3.317, 6.47, 17.526], [10.454, 7.703, 18.827], [6.065, 4.31, 18.753], [6.364, 3.61, 14.167], [7.99, 4.31, 22.626], [8.352, 3.33, 15.8], [6.521, 0.935, 21.214], [1.72, 7.162, 19.672], [5.471, 9.301, 19.736], [6.751, 2.749, 23.109], [9.382, 6.043, 22.638], [3.907, 0.937, 21.265], [4.109, 6.025, 23.15], [7.677, 0.82, 18.188], [2.783, 1.133, 22.912], [0.647, 1.457, 16.143], [9.971, 5.107, 11.616], [8.944, 0.094, 15.007], [9.881, 8.651, 12.853], [5.48, 3.862, 16.904], [5.363, 1.163, 14.393], [2.329, 4.256, 18.992], [1.197, 0.367, 14.622], [5.869, 9.512, 15.479], [8.352, 8.734, 14.802], [4.975, 2.679, 19.529], [0.615, 6.797, 15.579], [2.402, 9.101, 12.485], [1.216, 8.355, 14.588], [4.527, 5.821, 15.447]]}, "structure_after_r2SCAN": {"cell_angstrom": [10.5, 10.5, 29.0], "elements": "O O O Si O O O Si Si Si O O O O Si O O O O O O O O O O Si Si O O O Si Si O Si O O Si O O O Si Si Si O Si O O Si O O O O O O O O Si O Si O O Si Si O Si O Si Si O Si O O O Hf O O Hf O O Hf O O O Hf O O Hf Hf Hf O O Hf Hf O O O Hf Hf O O O O O O O Hf O Hf Hf Hf O O O O O O O Hf O O Hf O O Hf O Hf O O O Hf Hf O Hf O O O O O O O O Hf Hf O Li Li Sr O O Sr Li Sr O O Li O O Sr", "tags": "10011101101011011000001010011010111000100000101001110010001011000011011122122111111212222111221121222212211112121222111122112111111121211222212111111111111111", "positions_angstrom": [[6.24, 10.14, 12.486], [8.244, 7.063, 5.481], [1.873, 1.411, 7.3], [2.127, 3.687, 13.404], [6.843, 6.244, 14.756], [2.507, 6.215, 10.414], [1.326, 9.439, 7.57], [7.02, 6.037, 11.279], [0.168, 3.024, 9.712], [7.905, 9.722, 8.777], [3.756, 3.806, 13.401], [9.821, 8.393, 6.76], [6.884, 7.648, 11.566], [1.55, 2.169, 13.14], [4.308, 3.884, 6.69], [9.671, 3.269, 13.45], [5.748, 2.32, 11.899], [9.495, 9.501, 9.106], [7.973, 9.884, 5.566], [5.726, 4.216, 5.966], [7.394, 2.097, 5.834], [3.8, 10.243, 7.795], [8.284, 5.524, 12.121], [7.485, 3.846, 7.883], [7.361, 5.79, 9.702], [7.238, 3.66, 6.27], [0.405, 1.994, 7.05], [1.765, 3.386, 9.568], [5.738, 5.254, 11.849], [1.698, 5.361, 8.036], [2.604, 8.104, 13.77], [2.68, 9.256, 8.417], [10.043, 0.586, 13.294], [3.29, 9.707, 11.318], [10.358, 2.213, 11.082], [7.784, 0.582, 7.896], [1.443, 4.853, 6.506], [3.001, 4.612, 5.995], [1.498, 4.52, 12.149], [8.394, 4.509, 5.492], [8.338, 4.94, 8.741], [3.43, 1.327, 7.69], [1.965, 6.646, 8.976], [0.536, 7.417, 9.033], [6.163, 9.053, 11.255], [4.382, 4.26, 8.294], [9.577, 4.298, 9.702], [0.031, 8.687, 8.162], [7.431, 8.528, 7.738], [2.416, 9.768, 9.957], [3.994, 8.325, 14.509], [4.602, 8.803, 10.946], [0.649, 3.451, 6.413], [0.347, 5.81, 5.703], [6.983, 9.77, 10.068], [4.195, 2.248, 6.603], [9.213, 5.822, 6.018], [9.158, 5.789, 7.645], [5.05, 3.796, 12.298], [9.852, 1.128, 6.17], [3.849, 0.575, 11.976], [-0.071, 2.029, 12.703], [8.248, 0.815, 6.342], [3.086, 7.684, 8.357], [8.273, 8.459, 6.323], [10.147, 2.132, 8.445], [1.777, 6.105, 11.869], [3.469, 3.446, 9.524], [3.798, 1.894, 9.162], [5.268, 0.993, 12.661], [0.35, 6.764, 11.822], [4.013, 3.823, 10.949], [9.372, 1.493, 21.003], [5.449, 10.329, 21.703], [2.779, 2.065, 18.084], [4.175, 3.187, 22.901], [5.648, 6.65, 21.391], [0.519, 10.255, 18.934], [9.741, 8.432, 20.495], [7.931, 4.796, 13.981], [5.736, 1.381, 17.348], [9.493, 2.262, 17.564], [10.005, 7.699, 16.83], [3.068, 8.212, 22.647], [7.906, 5.651, 17.836], [1.28, 4.863, 21.208], [5.542, 3.116, 21.361], [8.002, 1.45, 22.539], [0.611, 6.859, 21.191], [8.307, 9.921, 18.56], [0.592, 2.986, 19.401], [4.36, 1.11, 18.746], [2.828, 4.866, 22.51], [3.629, 10.167, 23.096], [9.163, 4.285, 20.73], [7.501, 7.399, 20.364], [0.21, 3.061, 21.468], [6.282, 2.554, 15.536], [6.248, 8.598, 22.192], [7.097, 6.437, 22.888], [4.035, 4.77, 20.865], [6.563, 4.835, 20.984], [2.785, 6.596, 13.058], [8.962, 9.971, 22.501], [1.374, 8.807, 21.738], [8.23, 7.161, 15.944], [1.564, 4.229, 14.808], [0.878, 1.531, 17.978], [9.358, 4.413, 18.675], [8.223, 8.071, 22.062], [0.298, 4.507, 17.213], [9.371, 3.12, 23.02], [6.674, 8.086, 16.976], [1.697, 3.196, 23.073], [1.799, 6.621, 22.952], [1.352, 1.204, 21.532], [10.237, 6.241, 19.321], [6.88, 8.527, 18.856], [7.646, 0.953, 15.948], [5.405, 6.775, 19.193], [10.46, 10.3, 20.939], [4.102, 8.24, 20.989], [9.444, 5.673, 15.007], [10.28, 3.471, 15.636], [6.386, 0.507, 23.278], [3.658, 7.929, 18.72], [3.559, 9.8, 18.08], [7.565, 3.246, 18.689], [3.403, 6.558, 17.373], [10.544, 8.132, 18.583], [6.164, 4.675, 18.443], [6.132, 3.757, 13.813], [8.134, 4.763, 22.386], [8.106, 3.446, 15.541], [6.666, 1.388, 20.974], [1.814, 7.591, 19.414], [5.673, 9.917, 19.576], [6.896, 3.202, 22.869], [9.527, 6.496, 22.398], [4.052, 1.39, 21.025], [4.253, 6.478, 22.91], [7.796, 1.27, 17.913], [2.928, 1.586, 22.671], [0.79, 1.69, 15.957], [9.975, 5.1, 11.615], [8.921, 0.092, 14.869], [9.936, 8.622, 12.89], [5.507, 4.106, 16.662], [5.25, 1.219, 14.268], [2.498, 4.544, 18.733], [1.298, 0.691, 14.45], [5.971, 9.505, 15.151], [8.346, 8.713, 14.746], [5.067, 3.111, 19.272], [0.591, 6.645, 15.547], [2.325, 9.081, 12.446], [1.228, 8.177, 14.565], [4.409, 5.856, 15.165]]}, "run_times": ["melt and quench of 2 cells with the learned potential PET-MAD, 64 runs (158 atoms): 2,682 to 5,552 s each on 4 vCPUs (AMD EPYC, Intel Xeon).", "r²SCAN relaxation, 128 runs (158 atoms): 75 to 1,528 s each on 16 vCPUs (AMD EPYC, Intel Xeon).", "HSE06 single point, 4 runs (158 atoms): 374 to 922 s each on 16 vCPUs (AMD EPYC, Intel Xeon)."]}